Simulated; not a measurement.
{"formula": "Hf2Ru5AlB2", "space_group": "P4/mbm", "property": "Bader charges", "method": {"name": "r²SCAN, with Bader's analysis of the density", "program": "our DFT code", "known_error": "In our tests on over 100 crystals, our DFT code's and VASP's mean charges of an element differed by 0.01 e in the median, and by about 0.3 e at most, in perchlorates, where our DFT code's match a calculation with all the electrons."}, "notes": ["Sites are numbered by element in the order of the structure's list, and are given only where an element's atoms differ by 0.05 e or more.", "A Bader charge is not an oxidation state: in a salt it's usually smaller, and in an alloy it also counts how the atoms share the space.", "Our own script averages the atoms' charges, and gives any maximum of the density on a bond between two like atoms of a non-metal or metalloid to those atoms.", "Electrons between the atoms, as in an electride, count as an atom's unless the density has a maximum there.", "The values leave out spin–orbit coupling."], "values": {"mean_charges_e": {"Hf": 1.74, "Ru": -0.92, "Al": 1.84, "B": -0.35}, "charges_of_unlike_sites_e": {"Ru1": -0.54, "Ru2": -1.02}, "mean_basin_volumes_Å3": {"Hf": 12.1, "Ru": 17.3, "Al": 6.0, "B": 7.6}}, "structure": {"cell": {"a": 9.288, "c": 3.053}, "sites": [["Hf", "4g", 0.1756, 0.6756, 0], ["Ru", "2c", 0, 0.5, 0.5], ["Ru", "8j", 0.0704, 0.2151, 0.5], ["Al", "2a", 0, 0, 0], ["B", "4g", 0.3754, 0.8754, 0]], "relaxed_in": "r²SCAN", "starting_structure": "a calculated one from the Alexandria database"}, "ground_state": {"method": "r²SCAN", "program": "our DFT code", "energy_above_hull_meV_per_atom": 0, "magnetic_order": "none"}, "run_times": {"this_property": ["Our DFT code, r²SCAN single point with Bader charges (20 atoms, 324 k-points): 33 s on 16 vCPUs (Intel Xeon)."]}}